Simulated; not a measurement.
{"formula": "Y5Pd2As", "space_group": "I4/mcm", "property": "electric field gradients and quadrupole couplings", "method": {"name": "r²SCAN", "program": "dft", "known_error": "In our tests on 74 crystals, 83 quadrupole couplings of various elements lay typically 10% from the measured ones, and within 25% four times in five, though small ones can be far off."}, "notes": ["The gradients are for atoms at rest. Vzz is the tensor's principal value of largest size. A coupling is the size of eQVzz/h, for the isotope's tabulated quadrupole moment Q (Stone, IAEA, INDC(NDS)-0833, 2021). A site's number counts its element's sites in the structure's order."], "caution": "Some of these results are doubtful; see the notes after them.", "structure": {"cell": {"a": 7.505, "c": 13.96}, "sites": [["Y", "4c", 0, 0, 0], ["Y", "16l", 0.16, 0.66, 0.1471], ["Pd", "8h", 0.3641, 0.8641, 0], ["As", "4a", 0, 0, 0.25]], "relaxed_in": "r²SCAN", "starting_structure": "a guess, made by putting other elements into a known structure and scaling its cell"}, "values": {"sites": {"Y1": {"Vzz_1e21_V_per_m2": 9.9, "asymmetry": 0.0}, "Y2": {"Vzz_1e21_V_per_m2": -3.88, "asymmetry": 0.26}, "Pd": {"Vzz_1e21_V_per_m2": null}, "As": {"Vzz_1e21_V_per_m2": 4.19, "asymmetry": 0.0, "Vzz_axis": "along c (towards a neighbouring Y)", "isotope": "75As", "quadrupole_coupling_size_MHz": 31.5, "highest_NQR_line_MHz": 15.7}}}, "ground_state": {"method": "r²SCAN", "program": "dft", "energy_above_hull_meV_per_atom": 76, "magnetic_order": "none"}, "notes_on_the_results": {"notes": ["In 10²¹ V/m², Vzz comes out as +9.52 (asymmetry 0.19) at Pd. That isn't given as a value, since it's what is left of large parts that cancel, on which our codes have disagreed.", "By Löwdin's projections, As's p orbital along the axis of Vzz holds 1.32 electrons, and the two across it 1.35 each on average. These counts move charge from anions to cations, so they compare only between sites with like neighbours, and to about 0.03 electron. In our tests an imbalance of under 0.2 electron followed the gradient poorly.", "At Y1 and Y2, a coarser mesh of k-points may change the gradient by up to a quarter, or by 0.04 × 10²¹ V/m² where it is small."]}, "run_times": {"this_property": ["r²SCAN single point with electric field gradients (16 atoms, 600 k-points): 29 s on 16 vCPUs (Intel Xeon).", "r²SCAN single point with electric field gradients (16 atoms, 245 k-points): 32 s on 4 vCPUs (Intel Xeon).", "r²SCAN single point (16 atoms, 245 k-points): 49 s on 4 vCPUs (Intel Xeon).", "Together these used 13 vCPU-minutes."]}}